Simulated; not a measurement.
{"formula": "BaBe2MnCl8", "space_group": "R-3", "property": "electric field gradients and quadrupole couplings", "method": {"name": "r²SCAN+U (U = 1.7 eV on Mn)", "program": "dft", "known_error": "In our tests on 74 crystals, none a known magnet or with a U, 83 quadrupole couplings lay typically 10% from the measured ones, but small ones can be far off, and in four salts with nearly degenerate d orbitals Fe's Mössbauer splittings were mostly 1.6 to 3 times too large."}, "notes": ["The gradients are for atoms at rest. Vzz is the tensor's principal value of largest size. A coupling is the size of eQVzz/h, for the isotope's tabulated quadrupole moment Q (Stone, IAEA, INDC(NDS)-0833, 2021). A site's number counts its element's sites in the structure's order.", "The gradients are those of the magnetic state, whose order, uneven filling of the orbitals or slight distortion can give a site a gradient or an asymmetry that the structure's symmetry forbids. Where it makes a site's atoms differ, the largest is given. An NQR line leaves out the hyperfine field of that order, which would split it.", "The remaining notes are on the crystal's structure and ground state.", "In our tests on five chlorides and bromides, the gap in r²SCAN with a U was up to 1.5 eV too narrow.", "r²SCAN+U can choose the wrong magnetic order, or give one to a crystal that really has none."], "caution": "Some of these results are doubtful; see the notes after them.", "values": {"sites": {"Ba": {"Vzz_1e21_V_per_m2": 0.23, "asymmetry": 0.0, "isotope": "137Ba", "quadrupole_coupling_size_MHz": 1.31, "highest_NQR_line_MHz": 0.656}, "Be": {"Vzz_1e21_V_per_m2": -0.032, "asymmetry": 0.0, "isotope": "9Be", "quadrupole_coupling_size_MHz": 0.041, "highest_NQR_line_MHz": 0.02}, "Mn": {"Vzz_1e21_V_per_m2": -0.72, "asymmetry": 0.0, "isotope": "55Mn", "quadrupole_coupling_size_MHz": 5.73, "highest_NQR_line_MHz": 1.72}, "Cl1": {"Vzz_1e21_V_per_m2": 6.2, "asymmetry": 0.0, "Vzz_axis": "along c (towards a neighbouring Be)", "isotope": "35Cl", "quadrupole_coupling_size_MHz": 12.3, "highest_NQR_line_MHz": 6.13}, "Cl2": {"Vzz_1e21_V_per_m2": 9.59, "asymmetry": 0.97, "Vzz_axis": "at 22° to its shortest bond (to Be)", "isotope": "35Cl", "quadrupole_coupling_size_MHz": 18.9, "highest_NQR_line_MHz": 10.8}}}, "structure": {"cell": {"a": 5.992, "c": 25.83}, "sites": [["Ba", "3a", 0, 0, 0], ["Be", "6c", 0, 0, 0.2481], ["Mn", "3b", 0, 0, 0.5], ["Cl", "6c", 0, 0, 0.3262], ["Cl", "18f", 0.0068, 0.3269, 0.7746]], "relaxed_in": "r²SCAN+U (U = 1.7 eV on Mn)", "starting_structure": "a calculated one from the Alexandria database"}, "ground_state": {"method": "r²SCAN+U", "program": "dft", "energy_above_hull_meV_per_atom": 24, "magnetic_order": "ferromagnetic", "kind_of_order_is_decided_in_this_method": false}, "notes_on_the_results": {"notes": ["By Löwdin's projections, Cl1's p orbital along the axis of Vzz holds 1.72 electrons, and the two across it 1.85 each on average; Cl2's p orbital along the axis of Vzz holds 1.72 electrons, and the two across it 1.87 each on average. These counts move charge from anions to cations, so they compare only between sites with like neighbours, and to about 0.03 electron. In our tests an imbalance of under 0.2 electron followed the gradient poorly.", "Where the asymmetry is near 1, Vzz's sign and axis say little.", "The remaining notes are on the crystal's structure and ground state.", "The magnetic order is undecided, since the lowest states are too close to rank with confidence.", "The gap depends on the order: in r²SCAN+U and on the same k-points, another state, with opposed spins and no net moment, has a gap that is 0.14 eV wider."]}, "run_times": {"this_property": ["r²SCAN+U single point with electric field gradients (12 atoms, 200 k-points, spin-polarised): 17 s on 16 vCPUs (Intel Xeon).", "r²SCAN+U single point (12 atoms, 200 k-points, spin-polarised): 26 s on 16 vCPUs (Intel Xeon).", "Together these used 11 vCPU-minutes."]}}